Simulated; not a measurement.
{"property": "core-level binding energies and their shifts (XPS)", "surface": "amorphous Si₃N₄ with 4.3 NH₂ and 4.3 NH per nm²", "species": "AlMe3 (trimethylaluminium), adsorbed whole. Its Al is bonded to 1 N of the surface.", "structure_from": "r²SCAN+rVV10 in our DFT code relaxed it, after a search with a learned potential. It's the lowest structure found in which the adsorbate stays whole, and its reactions, which may lead lower, weren't searched for. In that functional it lies at -1.65 eV from the clean slab and the free adsorbate.", "series": ["Core levels after adsorption of the methylaluminium chlorides on amorphous Si₃N₄ with 4.3 NH₂ and 4.3 NH per nm², changing the number of Cl", "Core levels after adsorption of compounds of Al on amorphous Si₃N₄ with 4.3 NH₂ and 4.3 NH per nm², changing the ligands", "Core levels after adsorption of the compounds MMe3 on amorphous Si₃N₄ with 4.3 NH₂ and 4.3 NH per nm², changing the central atom M", "Core levels after adsorption of AlMe3 on NHx-ended silicon nitride, changing its form and face"], "slab": "The slab was cut from a glass that learned NEP potentials quenched from the melt, and that r²SCAN+rVV10 relaxed to zero stress. Its lower part is held, and the cut bonds there are capped with H. The learned PET-MAD-S 1.6 annealed both the glass and the slab's top, and r²SCAN+rVV10 then chose among several forms. Here its cell has 31 Si, 46 N, 37 H, Al and 3 C in all, on 1.16 nm², which makes 0.86 of the added species per nm². This is one patch of 1.2 nm² of one glass, whose sites differ from each other and from other patches'. Its top has tetrahedra that share an edge, which may be unusually reactive. The clean face is metastable, as a rearranged form of a slab of 105 atoms lies about 2.9 eV lower in r²SCAN+rVV10.", "definition": "A binding energy is the energy that takes one electron out of that atom's core shell, with the other electrons relaxed and the nuclei held, as in the main line of an X-ray photoelectron spectrum (XPS). It counts from the clean face's vacuum level, with the substrate's own lines held where they are on the clean face, as spectra are aligned in practice. A measured spectrum counts from the sample's Fermi level, and so lies several eV lower, so it's the distances between the lines here, the substrate's included, that compare with one. A shift is this line less the other, so that a positive one is a higher binding energy. Its initial-state part is the change in the depth of the shell's Kohn–Sham level without a hole, and its final-state part is the rest, which is negative where the hole is better screened. Satellites, multiplets and vibrations are left out.", "method": "Plane-wave PAW DFT in VASP 6.6.1, in r²SCAN, HSE06 and PBEsol, all on that one structure, with a cutoff of 450 eV, real-space projectors, Gaussian smearing of 0.05 eV, the Γ point, and the Coulomb kernel cut off across the vacuum. The PAW files are Si_GW, N_GW, H, Al_GW and C. Each energy is the difference of two self-consistent total energies, with and without the hole (ΔSCF). The hole is spherical and has no spin, and the rest of the core is frozen. The runs have no spin. The electron leaves the slab. Our own classical correction turns the thin slab, with a hole in every cell, into a thick solid with one hole. It treats the hole as a charge in a layered dielectric (after Komsa and Pasquarello, Phys. Rev. Lett. 110, 095505, 2013), whose permittivity is the slab's own answer to a field in r²SCAN. With a hole the bands' fillings are held, with few or no empty bands, so VASP's warnings of too few bands and of their order are expected. The energy is minimised until a step gains under 3 meV, or for at most 16 steps (twice, if those still gain over 30), in PBEsol from the ground state's orbitals, and then in each other functional from the last one's. That aims at the state which grows out of the ground state, though where the hole pulls an empty level down, electrons can drift into it. Charges are Bader's, from critic2, and count the hole's own. They're only a rough guide to a shift, since a hole makes its atom's basin swell, and the border between two atoms of one element moves easily. So a species' gain of Bader electrons overstates what the hole draws from the slab, most of all where its atom is bonded to the surface. A bond here is a distance within about 0.4 Å of the sum of two covalent radii.", "scale": "The calculation gives only differences, so each functional is made to match one measured line of each element, which no shift depends on: Al 2p3/2 at 72.7 eV from the Fermi level in aluminium (as given by Preobrajenski et al., 2021), with HSE06 made to match r²SCAN on AlCl3 gas instead; C 1s at 290.84 eV in CH4 gas (as given by Wang and Chong, 2025); N 1s at 405.52 eV in NH3 gas (as given by Jana and Herbert, 2023); Si 2p3/2 at 107.1 eV in SiH4 gas (our estimate from the 107.3 eV that Ozaki et al., 2016 give for Si 2p, which we take for the doublet's centre). ", "known_errors": "Our lab check was on OH, water and small molecules on oxides, half of them on TiO₂. r²SCAN missed 14 measured shifts between two lines of one element in one sample by 0.30 eV on average, or 11% of their mean size (HSE06 by 0.31 eV and PBEsol by 0.29 eV), and by 1.1 at most, and had the right sign in 14 of the 14 of 0.2 eV or more. It missed 4 distances between lines of unlike elements by 0.34 eV on average, or 0.16% (HSE06 by 0.26 eV and PBEsol by 0.53 eV), and by 0.5 at most. That met our own marks. It had no case like this one, with such a species on this sort of substrate, so these values' errors may be larger. The scale of Al is set in a metallic crystal, and carries over to other materials less well. On such scales r²SCAN's binding energies of gases were off from measurements by -0.1 to +0.1 eV for Sn, -1.2 to -0.3 eV for Ti, -1.1 to -0.3 eV for Cr, +0.3 to +0.4 eV for Fe and +0.2 to +0.9 eV for Co (at most 0.3%), and no other element was tested. A distance between such a line and another element's has that error too, and shifts between like compounds should be surer. On the molecules by which we chose the PAW files, r²SCAN's shifts differed on average from those of all-electron PySCF, whose whole core relaxes, by 0.15 eV for Al (6%; 6 molecules; 0.09 eV in the final-state part alone), 0.05 eV for C (1%; 10 molecules; 0.03 eV in the final-state part alone), 0.04 eV for N (1%; 8 molecules; 0.02 eV in the final-state part alone) and 0.18 eV for Si (7%; 6 molecules; 0.11 eV in the final-state part alone). In tests on a few insulators and semiconductors, a line moved by 0.03 eV on average and 0.16 at most with the holes twice as far apart, at the same coverage (21 holes, in PBEsol); by 0.03 eV on average and 0.10 at most with a thicker slab (9 holes, in PBEsol); by 0.01 eV on average and 0.08 at most with a finer k-mesh (15 holes, in PBEsol); by 0.03 eV on average and 0.13 at most with a cutoff of 600 eV and exact projectors (9 holes, in r²SCAN). Between our thin slabs of one compound, the distance of the substrate's own lines from each other varies by up to about 0.4 eV (0.7 in SrTiO₃). No shift of a surface species from a free molecule was checked against measurements, and such a one also has the error of the face's vacuum level. The lines are for this coverage, and include the field of the species in the other cells. In three PBEsol tests outside metals, a quarter of the coverage moved a line by 0.14 to 0.37 eV, or 14 to 27% of the species' change to the vacuum level. A line also depends on its structure: bonds 0.02 Å shorter moved one molecule's Hf 4f by 0.22 eV.", "substrate": {"about": "Its own lines are of a hole on one atom near the clean slab's middle, which is only 5 Å under its outermost atoms, moved by their initial-state shifts to the mean of that element's atoms there.", "binding_energy_eV": {"Si 2p3/2": {"r²SCAN": 105.23, "HSE06": 105.27, "PBEsol": 105.11}, "N 1s": {"r²SCAN": 401.02, "HSE06": 401.07, "PBEsol": 401.17}}, "standard_deviation_of_those_atoms'_levels_in_r²SCAN_eV": {"Si": 0.29, "N": 0.36}, "electronic_permittivity_in_the_slab's_middle_in_r²SCAN": 4.1, "change_of_the_vacuum_level_from_the_clean_face's_in_r²SCAN_eV": 0.95}, "lines": [{"line": "Al 2p3/2", "atom": "Al1", "which_is": "Al in AlMe3, bonded to 3 C, and to N of the surface", "atoms_like_it_with_itself": 1, "bond_lengths_ang": {"C": [1.98, 1.98, 1.99], "surface N": [2.04]}, "height_over_the_clean_face's_outermost_heavy_atom_ang": 0.6, "binding_energy_eV": {"r²SCAN": 76.28, "HSE06": 76.2, "PBEsol": 76.2}, "shifts": [{"from": "free AlMe3's Al bonded to 3 C", "eV": {"r²SCAN": -3.06, "HSE06": -3.11, "PBEsol": -3.12}, "initial-state_part_in_r²SCAN_eV": -1.71, "final-state_part_in_r²SCAN_eV": -1.35}], "in_r²SCAN": {"bader_charge_without_and_with_the_hole_e": [2.31, 2.38], "species'_gain_of_bader_electrons_with_the_hole": 0.19, "correction_for_the_hole's_images_already_included_eV": 2.7}}, {"line": "C 1s", "atom": "C2", "which_is": "C in AlMe3, bonded to 3 H and Al", "atoms_like_it_with_itself": 3, "bond_lengths_ang": {"H": [1.09, 1.09, 1.1], "Al": [1.98]}, "height_over_the_clean_face's_outermost_heavy_atom_ang": 0.0, "binding_energy_eV": {"r²SCAN": 287.02, "HSE06": 287.02, "PBEsol": 287.07}, "shifts": [{"from": "free AlMe3's C bonded to 3 H and Al", "eV": {"r²SCAN": -2.44, "HSE06": -2.46, "PBEsol": -2.47}, "initial-state_part_in_r²SCAN_eV": -1.14, "final-state_part_in_r²SCAN_eV": -1.3}], "in_r²SCAN": {"bader_charge_without_and_with_the_hole_e": [-0.66, -1.35], "species'_gain_of_bader_electrons_with_the_hole": 0.1, "range_of_the_like_atoms'_initial-state_shifts_from_this_one_eV": [-0.21, 0.04], "correction_for_the_hole's_images_already_included_eV": 2.58}}, {"line": "N 1s", "atom": "N3", "which_is": "surface N bonded to 2 H and Si, and to Al of the species", "atoms_like_it_with_itself": 1, "bond_lengths_ang": {"H": [1.02, 1.02], "Si": [1.81], "species Al": [2.04]}, "height_over_the_clean_face's_outermost_heavy_atom_ang": -0.9, "binding_energy_eV": {"r²SCAN": 403.3, "HSE06": 403.33, "PBEsol": 403.22}, "shifts": [{"from": "the substrate's own line", "eV": {"r²SCAN": 2.28, "HSE06": 2.26, "PBEsol": 2.06}, "initial-state_part_in_r²SCAN_eV": 1.59, "final-state_part_in_r²SCAN_eV": 0.69}], "in_r²SCAN": {"bader_charge_without_and_with_the_hole_e": [-1.68, -1.5], "correction_for_the_hole's_images_already_included_eV": 2.45}}], "agreement_of_the_functionals": {"shifts_whose_sign_they_agree_on": 3, "shifts_whose_sign_they_disagree_on": 0, "their_mean_span": "0.11 eV, or 4% of the shifts' mean size"}, "clean_face's_top_atoms'_binding_energies_in_r²SCAN_eV": ["N bonded to 2 H and Si, 1.0 Å deep: 402.50", "N bonded to H and 2 Si, 2.2 Å deep: 401.38", "N bonded to 3 Si, 3.2 Å deep: 400.43", "N bonded to 3 Si, 3.0 Å deep: 401.13"], "structure": {"about": "In Å, with z along the outward normal. The atoms with lines are numbered, and the rest of the species and the slab's nearest atoms follow.", "cell_ang": [[10.728, 0.0, 0.0], [0.593, 10.854, 0.0], [0.0, 0.0, 22.0]], "atoms": ["Al1 0.00 0.00 0.00", "C2 1.55 1.05 -0.65", "N3 -1.40 -0.01 -1.49", "C -1.10 0.92 1.37", "H -2.04 0.41 1.59", "H -1.36 1.96 1.10", "H -0.56 0.99 2.33", "H 2.29 1.03 0.15", "H 1.30 2.10 -0.85", "H 2.02 0.64 -1.55", "C 0.57 -1.83 0.53", "H -0.06 -2.28 1.31", "H 0.66 -2.58 -0.27", "H 1.56 -1.75 0.99", "H -1.60 0.99 -1.64", "H -2.21 -0.35 -0.97", "Si -1.40 -0.78 -3.12", "H -1.37 -3.05 0.00", "H 2.51 -2.21 -1.05", "H 3.52 2.10 -1.12", "H 2.24 -1.01 -3.00", "H -1.92 3.19 -0.81", "N 2.15 1.27 -4.23", "N -0.63 -2.31 -2.89", "N -0.55 0.33 -4.17", "N -3.07 -0.90 -3.62", "N 0.18 2.98 -3.33", "N -2.13 -3.15 -0.67", "H 3.99 -1.45 -1.33", "H 2.97 4.13 -2.05", "N 1.78 -1.23 -3.88", "H -3.74 -1.84 -1.01", "N 3.33 -2.15 -1.63", "N 4.25 2.74 -1.41", "N 2.39 4.26 -2.87", "Si 1.85 2.93 -3.85", "Si -1.60 -3.61 -2.24", "N -2.47 2.03 -3.70"]}, "run_times": ["the ground state of a slab in VASP, in PBEsol and then r²SCAN and then HSE06, with its answer to a field (118 atoms): 705 s on 16 vCPUs (AMD EPYC).", "a core hole of a slab in VASP, in PBEsol and then r²SCAN and then HSE06, 3 runs (118 atoms): 369 to 489 s each on 16 vCPUs (AMD EPYC)."]}